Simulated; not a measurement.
{"formula": "Sr3MgNb2O9", "space_group": "P-3m1", "property": "phonon spectrum", "method": {"name": "harmonic phonons by finite displacements in r²SCAN", "program": "Our DFT code for the forces and phonopy 4.13 for the interpolation, with our own scripts for the force constants and sums", "known_error": "In our tests of r²SCAN, 11 of 136 crystals with a measured structure had an imaginary mode, and in 7 crystals whose lowest mode was at 20i to 73i cm⁻¹, VASP's lay within 9 cm⁻¹ of it."}, "notes": ["The force constants are from frozen waves at 4 distinct wavevectors, on a superlattice that is at least 11 Å across.", "The LO–TO splitting is from Born charges and ε∞ found by perturbation theory in our DFT code with r²SCAN.", "The optical frequencies at Γ are without the shift of the longitudinal modes.", "The zone's boundary is listed only where a wave doubles the cell.", "The dispersion's lines are in the reciprocal axes of the conventional cell, and run from Γ up to the wave that doubles the primitive cell. A point with * is interpolated, which is least sure for the lowest branches, and can make a real mode imaginary. At ζ = 0 the longitudinal modes have their shift for that direction.", "A negative frequency is an imaginary one.", "The remaining notes are on the crystal's structure and ground state.", "In a wide-gap oxide of Ti, V, Nb, Ta, Mo or W, the gap in r²SCAN is typically 0 to 15% below the measured edge of absorption, by our tests."], "caution": "Some of these results are doubtful; see the notes after them.", "structure": {"cell": {"a": 5.66, "c": 6.948}, "sites": [["Sr", "1a", 0, 0, 0], ["Sr", "2d", "1/3", "2/3", 0.3323], ["Mg", "1b", 0, 0, 0.5], ["Nb", "2d", "1/3", "2/3", 0.8189], ["O", "3e", 0.5, 0, 0], ["O", "6i", 0.169, 0.831, 0.6717]], "relaxed_in": "r²SCAN", "starting_structure": "a calculated one, made by putting other elements into a structure from the Materials Project or the Crystallography Open Database and relaxing it with the learned potential PET-OMat"}, "values": {"has_imaginary_modes": true, "most_imaginary_frequency_cm-1": -134, "most_imaginary_at": "A", "highest_frequency_cm-1": 861, "optical_frequencies_at_gamma_cm-1": [-40, 15, 26, 26, 76, 76, 91, 91, 93, 95, 95, 97, 101, 106, 106, 198, 198, 205, 237, 237, 279, 287, 292, 292, 364, 372, 372, 384, 384, 407, 407, 434, 439, 549, 549, 630, 630, 632, 683, 683, 847, 854], "highest_longitudinal_frequency_at_gamma_cm-1": 857, "frequencies_at_zone_boundary_cm-1": {"A": [-134, -134, -133, 64, 64, 77, 77, 93, 97, 97, 111, 112, 112, 135, 136, 136, 157, 162, 182, 207, 207, 220, 272, 272, 285, 285, 344, 344, 380, 385, 385, 417, 418, 418, 422, 471, 543, 543, 629, 629, 686, 686, 784, 837, 861], "M": [-115, 74, 75, 81, 85, 88, 90, 91, 93, 121, 122, 135, 144, 150, 153, 161, 188, 196, 213, 223, 224, 249, 270, 271, 315, 315, 334, 339, 339, 360, 372, 417, 417, 435, 442, 463, 535, 579, 581, 637, 685, 696, 811, 833, 835], "L": [24, 71, 78, 79, 81, 85, 88, 93, 95, 97, 124, 127, 144, 151, 152, 155, 157, 215, 216, 218, 246, 247, 265, 269, 310, 319, 319, 343, 346, 355, 377, 390, 397, 437, 452, 464, 541, 549, 612, 634, 684, 704, 787, 833, 842]}, "dispersion_cm-1": {"(ζ, 0, 0)": {"ζ = 0": [-40, 0, 0, 0, 15, 26, 27, 76, 76, 91, 93, 95, 95, 97, 101, 106, 106, 150, 198, 205, 208, 237, 279, 287, 292, 292, 363, 364, 372, 384, 384, 403, 407, 434, 439, 440, 549, 600, 630, 630, 632, 683, 798, 847, 854], "ζ = 1/4*": [-97, 53, 60, 72, 82, 89, 91, 94, 96, 100, 105, 107, 115, 118, 125, 150, 153, 160, 194, 227, 232, 241, 246, 265, 298, 310, 340, 346, 364, 385, 386, 404, 411, 433, 441, 457, 543, 590, 596, 633, 672, 685, 804, 840, 845], "ζ = 1/2": [-115, 74, 75, 81, 85, 88, 90, 91, 93, 121, 122, 135, 144, 150, 153, 161, 188, 196, 213, 223, 224, 249, 270, 271, 315, 315, 334, 339, 339, 360, 372, 417, 417, 435, 442, 463, 535, 579, 581, 637, 685, 696, 811, 833, 835]}, "(ζ, ζ, 0)": {"ζ = 0": [-40, 0, 0, 0, 15, 26, 27, 76, 76, 91, 93, 95, 95, 97, 101, 106, 106, 150, 198, 205, 208, 237, 279, 287, 292, 292, 363, 364, 372, 384, 384, 403, 407, 434, 439, 440, 549, 600, 630, 630, 632, 683, 798, 847, 854], "ζ = 1/3*": [60, 60, 74, 76, 80, 80, 83, 88, 88, 92, 107, 107, 159, 159, 165, 198, 199, 199, 220, 239, 239, 241, 276, 276, 291, 302, 302, 355, 370, 370, 388, 388, 394, 443, 455, 455, 533, 579, 579, 658, 658, 700, 818, 831, 831], "ζ = 1/2": [-115, 74, 75, 81, 85, 88, 90, 91, 93, 121, 122, 135, 144, 150, 153, 161, 188, 196, 213, 223, 224, 249, 270, 271, 315, 315, 334, 339, 339, 360, 372, 417, 417, 435, 442, 463, 535, 579, 581, 637, 685, 696, 811, 833, 835]}, "(0, 0, ζ)": {"ζ = 0": [-40, 0, 0, 0, 15, 26, 26, 76, 76, 91, 91, 94, 95, 95, 97, 106, 106, 164, 198, 198, 205, 237, 237, 279, 292, 292, 359, 372, 372, 384, 384, 407, 407, 419, 434, 464, 549, 549, 630, 630, 683, 683, 780, 847, 857], "ζ = 1/4*": [-114, -106, -106, 45, 45, 80, 85, 85, 92, 92, 98, 105, 109, 109, 120, 123, 123, 162, 197, 204, 204, 253, 253, 254, 287, 287, 364, 364, 370, 380, 380, 414, 414, 420, 426, 468, 546, 546, 630, 630, 685, 685, 782, 841, 860], "ζ = 1/2": [-134, -134, -133, 64, 64, 77, 77, 93, 97, 97, 111, 112, 112, 135, 136, 136, 157, 162, 182, 207, 207, 220, 272, 272, 285, 285, 344, 344, 380, 385, 385, 417, 418, 418, 422, 471, 543, 543, 629, 629, 686, 686, 784, 837, 861]}}, "density_of_states": {"bin_width_cm-1": 50, "percent_of_modes": [1, 17, 12, 7, 8, 7, 8, 8, 6, 3, 2, 3, 3, 4, 0, 1, 5, 1], "percent_imaginary": 2.7}, "mean_frequency_cm-1": null, "zero_point_energy_meV_per_atom": null, "vibrational_entropy_J_per_K_mol_atoms": null, "isochoric_heat_capacity_J_per_K_mol_atoms": null}, "ground_state": {"method": "r²SCAN", "program": "our DFT code", "energy_above_hull_meV_per_atom": 11, "magnetic_order": "none"}, "notes_on_the_results": {"notes": ["There are imaginary modes at 3 of the 4 wavevectors that were calculated. The lowest calculated mode is 134i cm⁻¹ at A. It has 100% of its kinetic energy on O. O moves furthest. So the crystal would distort at 0 K, unless zero-point motion prevents it. Heat can make such a structure stable, which harmonic phonons can't show.", "The sums over the modes don't count as values, since they need every mode to be real. With every imaginary mode, which is 2.7% of all, taken as a real one of the same size, the sums over the zone give a mean frequency of 315 cm⁻¹, a zero-point energy of 58.5 meV per atom, and at 298 K an entropy of 24.5 and a heat capacity of 19.9 J/(K·mol of atoms). The lowest gap in the spectrum runs from 471 to 533 cm⁻¹.", "The remaining notes are on the crystal's structure and ground state.", "The crystal lies 11 meV per atom above another structure of this formula, one from our own calculations in space group P-3c1."]}, "run_times": {"this_property": ["Our DFT code, r²SCAN single point (15 atoms, 144 k-points): 12 s on 4 vCPUs (AMD EPYC).", "Our DFT code, r²SCAN single point, 52 runs: from 9 s (15 atoms, 144 k-points) to 26 s (30 atoms, 72 k-points) on 16 vCPUs (AMD EPYC), summing to 16 min.", "Our DFT code, r²SCAN DFPT permittivity and Born charges with their ground state (15 atoms, 4×4×4 k-mesh, further k-points of its own for the field's response): 13 s on 16 vCPUs (AMD EPYC).", "phonopy, phonon spectrum and thermal properties from given force constants (15 atoms): 5 s on 4 vCPUs (AMD EPYC).", "phonopy, phonon density of states from given force constants (15 atoms): 3 s on 4 vCPUs (AMD EPYC).", "phonopy, phonon dispersion from given force constants (15 atoms): 1 s on 4 vCPUs (AMD EPYC).", "Together these used 4.4 vCPU-hours."]}}